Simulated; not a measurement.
{"formula": "BaVN2", "space_group": "Cmce", "property": "surface energy and band edges", "of": {"face": "(0 4 1)", "termination": "Ba, with half a plane of N at 0.68 Å and 2 N at 1.47 Å beneath it as cut"}, "method": {"name": "r²SCAN on a slab, with HSE06 for the band edges that are marked so", "program": "dft", "known_error": "In our tests on ten faces, ionisation energies were on average 0.4 eV off in HSE06 and 0.8 in r²SCAN, and up to 1.1 and 1.7 too low (MgO), and seven faces' affinities 0.3 and 0.4 eV off on average, and up to 0.9 and 1.2; the surface energy is untested."}, "notes": ["The band edges given are the crystal's own.", "The surface stress is rough: in our test on one face of a metal, it went from 0.8 to 1.9 N/m with the mesh and the thickness.", "The cut isn't flat, but goes round some atoms.", "The cut breaks 23.0 Ba–N (2.75 to 3.24 Å), 2.1 V–N (1.92 Å) and 1.0 V–V (2.55 Å) bonds per nm², for the two new faces together.", "The slab is bare and stoichiometric. A learned potential (PET-OMat) chose its cut and starting positions, from which r²SCAN relaxed it, with its middle held. A reconstruction may have been missed."], "caution": "Some of these results are doubtful; see the notes after them.", "values": {"surface_energy_J_per_m2": 0.86, "ionisation_energy_eV": 1.95, "electron_affinity_eV": 1.62, "ionisation_energy_hse06_eV": 2.02, "electron_affinity_hse06_eV": 0.83, "work_function_eV": 1.94, "gap_at_face_eV": 0.0, "tensile_surface_stress_averaged_over_directions_N_per_m": 0.1, "outer_atoms_move_out_from_slab_middle_A": {"Ba": -0.09}}, "structure": {"cell": {"a": 5.785, "b": 11.855, "c": 7.709}, "sites": [["Ba", "8f", 0, 0.1692, 0.0701], ["V", "8f", 0, 0.0549, 0.642], ["N", "8e", 0.25, 0.3838, 0.25], ["N", "8f", 0, 0.1032, 0.412]], "relaxed_in": "r²SCAN", "starting_structure": "a calculated one from the Materials Project", "slab": {"atoms": 96, "thickness_A": 16.6, "surface_cell": {"a": 5.79, "b": 16.77, "gamma": 80.1}}}, "ground_state": {"method": "r²SCAN", "program": "dft", "energy_above_hull_meV_per_atom": 25, "magnetic_order": "none"}, "notes_on_the_results": {"notes": ["Those differ slightly, which adds to the error of any difference between the runs, and can by itself fail a check.", "The face has states of its own at the Fermi level. Moments or a larger reconstruction could open a gap and lower the energy.", "HSE06 was run on a mesh that is coarse for a slab with no gap, so its band edges are less sure.", "HSE06 changes the step in potential across the face by 0.5 eV, far more than usual, so its band edges are less sure.", "The surface stress isn't converged with thickness: a thinner slab gives 0.5 N/m.", "The remaining notes are on the crystal's structure and ground state.", "In r²SCAN, a gap as narrow as this crystal's is often half the real one, or less."]}, "run_times": {"this_property": ["The learned potential PET-OMat, first guess at the structure, which DFT may not use (16 atoms): 8 s on 4 vCPUs (AMD EPYC).", "The learned potential PET-OMat, screening and relaxations of candidate slabs, 3 runs (at most 128 atoms): from 4.2 min (1 face) to 12 min (14 faces) on 16 vCPUs (AMD EPYC), summing to 22 min.", "r²SCAN relaxation in a fixed cell, 12 runs (cell with vacuum): from 35 s (48 atoms, 16 k-points, 6 steps) to 7.2 min (96 atoms, 21 k-points, 6 steps) on 16 vCPUs (Intel Xeon), summing to 25 min.", "r²SCAN single point, 2 runs (80 k-points, cell with vacuum): 1.8 min (32 atoms) and 2.4 min (48 atoms) on 16 vCPUs (Intel Xeon).", "r²SCAN single point (32 atoms, 12 k-points, cell with vacuum): 85 s on 4 vCPUs (Intel Xeon).", "r²SCAN single point, 12 runs: from 22 s (48 atoms, 8 k-points, cell with vacuum) to 13 min (80 atoms, 60 k-points, cell with vacuum) on 16 vCPUs, summing to 34 min.", "HSE06 single point with band energies (16 atoms, 90 k-points, bands at 3 k-points): 38 s on 16 vCPUs (Intel Xeon).", "r²SCAN single point with band energies (16 atoms, 90 k-points, bands at 1 k-point): 17 s on 4 vCPUs (Intel Xeon).", "HSE06 single point (32 atoms, 12 k-points, cell with vacuum): 13 min on 16 vCPUs (Intel Xeon).", "HSE06 single point, 3 runs (8 k-points, cell with vacuum): from 2.9 min (48 atoms) to 17 min (64 atoms) on 16 vCPUs (Intel Xeon), summing to 25 min.", "Together these used 33 vCPU-hours.", "These runs were for 4 cuts of its faces together."]}}